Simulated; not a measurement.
{"formula": "LiSr4Si4N8F", "space_group": "P4nc", "property": "infrared spectrum", "method": {"name": "r²SCAN, from the harmonic vibrations at Γ and the Born charges", "program": "dft", "known_error": "In our tests of r²SCAN on 200 measured infrared and Raman lines of 41 crystals, half of the frequencies were within 1.6% and nine in ten within 7%, soft ones worst, but no intensity was compared with a measurement."}, "notes": ["By symmetry, the optical modes are 12B1 + 12B2, seen in Raman spectra alone; 13A1 + 27E, seen in both Raman and infrared spectra; and 14A2, seen in neither.", "Only a few kinds of bond are examined in naming a mode's motion, so it may also stretch others.", "The lines are at their harmonic, transverse frequencies. Stability away from Γ wasn't calculated. Intensities are areas, averaged over directions and for a mole of the formula as it's written. A relative one has the largest as 100, and is null where symmetry forbids the line. Brackets give the direction of the field that is absorbed. Only the main shares of the kinetic energy are given.", "The remaining notes are on the crystal's structure and ground state.", "The gap in r²SCAN is typically 20 to 30% too narrow, by our tests."], "values": {"infrared_active_lines": 40, "strongest_line_cm-1": 950, "its_intensity_km_per_mol": 6795, "total_intensity_km_per_mol": 20776, "highest_polar_longitudinal_frequency_cm-1": 1116, "lines": [{"frequency_cm-1": 77, "symmetry": "B2", "relative_intensity": null, "raman_active": true, "kinetic_energy": "Sr 90%"}, {"frequency_cm-1": 88, "symmetry": "B1", "relative_intensity": null, "raman_active": true, "kinetic_energy": "Sr 96%"}, {"frequency_cm-1": 93, "symmetry": "E (⊥ c)", "relative_intensity": 0, "raman_active": true, "kinetic_energy": "Sr 81%"}, {"frequency_cm-1": 100, "symmetry": "E (⊥ c)", "relative_intensity": 0, "raman_active": true, "kinetic_energy": "Sr 87%"}, {"frequency_cm-1": 108, "symmetry": "A1 (∥ c)", "relative_intensity": 0, "raman_active": true, "kinetic_energy": "Sr 61%, Si 19%, N 19%"}, {"frequency_cm-1": 111, "symmetry": "E (⊥ c)", "relative_intensity": 0, "raman_active": true, "kinetic_energy": "Sr 88%"}, {"frequency_cm-1": 124, "symmetry": "B2", "relative_intensity": null, "raman_active": true, "kinetic_energy": "Sr 98%"}, {"frequency_cm-1": 128, "symmetry": "A2", "relative_intensity": null, "raman_active": false, "kinetic_energy": "Sr 98%"}, {"frequency_cm-1": 129, "symmetry": "E (⊥ c)", "relative_intensity": 1, "raman_active": true, "kinetic_energy": "Sr 81%"}, {"frequency_cm-1": 140, "symmetry": "A2", "relative_intensity": null, "raman_active": false, "kinetic_energy": "Sr 92%"}, {"frequency_cm-1": 143, "symmetry": "B1", "relative_intensity": null, "raman_active": true, "kinetic_energy": "Sr 99%"}, {"frequency_cm-1": 146, "symmetry": "B1", "relative_intensity": null, "raman_active": true, "kinetic_energy": "Sr 84%"}, {"frequency_cm-1": 153, "symmetry": "A2", "relative_intensity": null, "raman_active": false, "kinetic_energy": "Sr 95%"}, {"frequency_cm-1": 154, "symmetry": "A1 (∥ c)", "relative_intensity": 5, "raman_active": true, "kinetic_energy": "Sr 55%, N 24%"}, {"frequency_cm-1": 165, "symmetry": "E (⊥ c)", "relative_intensity": 0, "raman_active": true, "kinetic_energy": "N 68%, Sr 24%"}, {"frequency_cm-1": 165, "symmetry": "A1 (∥ c)", "relative_intensity": 5, "raman_active": true, "kinetic_energy": "Sr 63%, N 19%"}, {"frequency_cm-1": 167, "symmetry": "E (⊥ c)", "relative_intensity": 0, "raman_active": true, "kinetic_energy": "Sr 87%"}, {"frequency_cm-1": 173, "symmetry": "B2", "relative_intensity": null, "raman_active": true, "kinetic_energy": "Sr 82%, N 15%"}, {"frequency_cm-1": 173, "symmetry": "B1", "relative_intensity": null, "raman_active": true, "kinetic_energy": "N 94%"}, {"frequency_cm-1": 197, "symmetry": "A2", "relative_intensity": null, "raman_active": false, "kinetic_energy": "F 84%"}, {"frequency_cm-1": 200, "symmetry": "A1 (∥ c)", "relative_intensity": 2, "raman_active": true, "kinetic_energy": "N 39%, Sr 35%, Si 19%"}, {"frequency_cm-1": 210, "symmetry": "E (⊥ c)", "relative_intensity": 15, "raman_active": true, "kinetic_energy": "Sr 56%, N 26%, Si 17%"}, {"frequency_cm-1": 214, "symmetry": "A1 (∥ c)", "relative_intensity": 0, "raman_active": true, "kinetic_energy": "F 68%"}, {"frequency_cm-1": 235, "symmetry": "E (⊥ c)", "relative_intensity": 0, "raman_active": true, "kinetic_energy": "N 61%, Si 20%, Sr 16%"}, {"frequency_cm-1": 236, "symmetry": "A1 (∥ c)", "relative_intensity": 2, "raman_active": true, "kinetic_energy": "N 52%, Li 16%, Sr 16%"}, {"frequency_cm-1": 242, "symmetry": "A2", "relative_intensity": null, "raman_active": false, "kinetic_energy": "Li 55%, N 27%"}, {"frequency_cm-1": 246, "symmetry": "B2", "relative_intensity": null, "raman_active": true, "kinetic_energy": "N 67%, Si 22%"}, {"frequency_cm-1": 254, "symmetry": "E (⊥ c)", "relative_intensity": 3, "raman_active": true, "kinetic_energy": "F 89%"}, {"frequency_cm-1": 258, "symmetry": "E (⊥ c)", "relative_intensity": 0, "raman_active": true, "kinetic_energy": "F 85%"}, {"frequency_cm-1": 264, "symmetry": "B2", "relative_intensity": null, "raman_active": true, "kinetic_energy": "N 76%"}, {"frequency_cm-1": 267, "symmetry": "B1", "relative_intensity": null, "raman_active": true, "kinetic_energy": "N 76%, Si 21%"}, {"frequency_cm-1": 285, "symmetry": "A1 (∥ c)", "relative_intensity": 0, "raman_active": true, "kinetic_energy": "Li 62%, N 29%"}, {"frequency_cm-1": 296, "symmetry": "A2", "relative_intensity": null, "raman_active": false, "kinetic_energy": "N 58%, Li 28%"}, {"frequency_cm-1": 303, "symmetry": "B1", "relative_intensity": null, "raman_active": true, "kinetic_energy": "N 49%, Si 39%"}, {"frequency_cm-1": 311, "symmetry": "E (⊥ c)", "relative_intensity": 0, "raman_active": true, "kinetic_energy": "N 63%, Si 24%"}, {"frequency_cm-1": 317, "symmetry": "E (⊥ c)", "relative_intensity": 0, "raman_active": true, "kinetic_energy": "N 84%"}, {"frequency_cm-1": 320, "symmetry": "B2", "relative_intensity": null, "raman_active": true, "kinetic_energy": "N 97%"}, {"frequency_cm-1": 350, "symmetry": "B2", "relative_intensity": null, "raman_active": true, "kinetic_energy": "N 60%, Si 37%"}, {"frequency_cm-1": 368, "symmetry": "E (⊥ c)", "relative_intensity": 0, "raman_active": true, "kinetic_energy": "N 74%, Si 22%"}, {"frequency_cm-1": 373, "symmetry": "A2", "relative_intensity": null, "raman_active": false, "kinetic_energy": "Si 64%, N 35%"}, {"frequency_cm-1": 385, "symmetry": "E (⊥ c)", "relative_intensity": 0, "raman_active": true, "kinetic_energy": "N 90%"}, {"frequency_cm-1": 404, "symmetry": "A2", "relative_intensity": null, "raman_active": false, "kinetic_energy": "N 70%, Si 28%"}, {"frequency_cm-1": 413, "symmetry": "B2", "relative_intensity": null, "raman_active": true, "kinetic_energy": "Si 51%, N 49%"}, {"frequency_cm-1": 415, "symmetry": "B1", "relative_intensity": null, "raman_active": true, "kinetic_energy": "N 98%"}, {"frequency_cm-1": 420, "symmetry": "A2", "relative_intensity": null, "raman_active": false, "kinetic_energy": "N 47%, Si 44%"}, {"frequency_cm-1": 420, "symmetry": "E (⊥ c)", "relative_intensity": 1, "raman_active": true, "kinetic_energy": "N 69%, Si 26%"}, {"frequency_cm-1": 452, "symmetry": "E (⊥ c)", "relative_intensity": 0, "raman_active": true, "kinetic_energy": "N 66%, Si 31%"}, {"frequency_cm-1": 474, "symmetry": "A1 (∥ c)", "relative_intensity": 0, "raman_active": true, "kinetic_energy": "N 54%, Si 46%"}, {"frequency_cm-1": 476, "symmetry": "E (⊥ c)", "relative_intensity": 32, "raman_active": true, "kinetic_energy": "N 58%, Li 22%, Si 20%"}, {"frequency_cm-1": 484, "symmetry": "A1 (∥ c)", "relative_intensity": 29, "raman_active": true, "kinetic_energy": "N 65%, Si 30%"}, {"frequency_cm-1": 491, "symmetry": "B1", "relative_intensity": null, "raman_active": true, "kinetic_energy": "N 72%, Si 28%"}, {"frequency_cm-1": 501, "symmetry": "E (⊥ c)", "relative_intensity": 3, "raman_active": true, "kinetic_energy": "Li 66%, Si 23%"}, {"frequency_cm-1": 501, "symmetry": "A2", "relative_intensity": null, "raman_active": false, "kinetic_energy": "N 96%"}, {"frequency_cm-1": 506, "symmetry": "A1 (∥ c)", "relative_intensity": 0, "raman_active": true, "kinetic_energy": "N 86%"}, {"frequency_cm-1": 527, "symmetry": "E (⊥ c)", "relative_intensity": 33, "raman_active": true, "kinetic_energy": "N 48%, Si 42%"}, {"frequency_cm-1": 535, "symmetry": "E (⊥ c)", "relative_intensity": 0, "raman_active": true, "kinetic_energy": "Li 38%, N 35%, Si 26%"}, {"frequency_cm-1": 547, "symmetry": "B2", "relative_intensity": null, "raman_active": true, "kinetic_energy": "Si 76%, N 23%"}, {"frequency_cm-1": 622, "symmetry": "A2", "relative_intensity": null, "raman_active": false, "kinetic_energy": "N 68%, Si 31%"}, {"frequency_cm-1": 639, "symmetry": "E (⊥ c)", "relative_intensity": 0, "raman_active": true, "kinetic_energy": "Si 81%, N 15%"}, {"frequency_cm-1": 640, "symmetry": "B1", "relative_intensity": null, "raman_active": true, "kinetic_energy": "Si 84%, N 16%"}, {"frequency_cm-1": 650, "symmetry": "B1", "relative_intensity": null, "raman_active": true, "kinetic_energy": "Si 98%"}, {"frequency_cm-1": 654, "symmetry": "A2", "relative_intensity": null, "raman_active": false, "kinetic_energy": "Si 84%"}, {"frequency_cm-1": 661, "symmetry": "E (⊥ c)", "relative_intensity": 2, "raman_active": true, "kinetic_energy": "Si 60%, Li 22%, N 18%"}, {"frequency_cm-1": 674, "symmetry": "A1 (∥ c)", "relative_intensity": 0, "raman_active": true, "kinetic_energy": "Si 82%, N 17%"}, {"frequency_cm-1": 689, "symmetry": "E (⊥ c)", "relative_intensity": 2, "raman_active": true, "kinetic_energy": "Si 69%, Li 21%"}, {"frequency_cm-1": 695, "symmetry": "B2", "relative_intensity": null, "raman_active": true, "kinetic_energy": "Si 63%, N 37%"}, {"frequency_cm-1": 941, "symmetry": "A2", "relative_intensity": null, "raman_active": false, "kinetic_energy": "N 84%, Si 16%", "motion": "stretches Si–N"}, {"frequency_cm-1": 942, "symmetry": "A1 (∥ c)", "relative_intensity": 0, "raman_active": true, "kinetic_energy": "N 84%, Si 16%", "motion": "stretches Si–N"}, {"frequency_cm-1": 949, "symmetry": "B1", "relative_intensity": null, "raman_active": true, "kinetic_energy": "N 82%, Si 18%", "motion": "stretches Si–N"}, {"frequency_cm-1": 950, "symmetry": "E (⊥ c)", "relative_intensity": 100, "raman_active": true, "kinetic_energy": "N 82%, Si 18%", "motion": "stretches Si–N"}, {"frequency_cm-1": 976, "symmetry": "E (⊥ c)", "relative_intensity": 0, "raman_active": true, "kinetic_energy": "N 82%, Si 18%", "motion": "stretches Si–N"}, {"frequency_cm-1": 976, "symmetry": "A1 (∥ c)", "relative_intensity": 58, "raman_active": true, "kinetic_energy": "N 81%, Si 19%", "motion": "stretches Si–N"}, {"frequency_cm-1": 976, "symmetry": "B2", "relative_intensity": null, "raman_active": true, "kinetic_energy": "N 82%, Si 18%", "motion": "stretches Si–N"}, {"frequency_cm-1": 1045, "symmetry": "E (⊥ c)", "relative_intensity": 5, "raman_active": true, "kinetic_energy": "N 83%, Si 16%", "motion": "stretches Si–N"}, {"frequency_cm-1": 1061, "symmetry": "B2", "relative_intensity": null, "raman_active": true, "kinetic_energy": "N 85%", "motion": "stretches Si–N"}, {"frequency_cm-1": 1084, "symmetry": "B1", "relative_intensity": null, "raman_active": true, "kinetic_energy": "N 98%", "motion": "stretches Si–N"}, {"frequency_cm-1": 1109, "symmetry": "E (⊥ c)", "relative_intensity": 2, "raman_active": true, "kinetic_energy": "N 90%", "motion": "stretches Si–N"}, {"frequency_cm-1": 1124, "symmetry": "A2", "relative_intensity": null, "raman_active": false, "kinetic_energy": "N 86%", "motion": "stretches Si–N"}]}, "structure": {"cell": {"a": 9.319, "c": 5.5}, "sites": [["Li", "2a", 0, 0, -0.0009], ["Sr", "8c", 0.0561, 0.2667, 0.4102], ["Si", "8c", 0.1196, 0.7702, 0.9077], ["N", "8c", 0.0644, 0.2085, 0.9142], ["N", "8c", 0.1729, 0.675, 0.6568], ["F", "2a", 0, 0, 0.371]], "relaxed_in": "r²SCAN", "starting_structure": "a calculated one from the Materials Cloud three-dimensional crystals database, as copied in the data set Massive Atomic Diversity"}, "ground_state": {"method": "r²SCAN", "program": "dft", "energy_above_hull_meV_per_atom": 0, "magnetic_order": "none"}, "notes_on_the_results": {"notes": ["The Born charges, as means over directions and each element's atoms, are 0.89 for Li, 2.45 for Sr, 3.33 for Si, −2.83 for N and −1.40 for F. A line's dipole needn't follow from the mean Born charges, since their principal values run from 1.91 to 2.80 for Sr and from −4.08 to −2.07 for N."]}, "run_times": {"this_property": ["r²SCAN DFPT Γ-point phonons, permittivity and Born charges with their ground state (36 atoms, 45 k-points, further k-points of its own for the field's response): 2.8 min on 16 vCPUs (Intel Xeon)."]}}